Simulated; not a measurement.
{"formula": "BaCaAl", "space_group": "I4mm", "property": "core-level shift in X-ray photoemission", "of": {"line": "Al 2p", "reference": "aluminium, in space group 225"}, "method": {"name": "r²SCAN without spin–orbit coupling, with a core electron lifted to the Fermi level on one atom in a supercell of 36 atoms, and the valence electrons relaxed (ΔSCF). Our own script subtracts the reference crystal's result", "program": "VASP 6.6.1", "known_error": "Our only tests on magnets were ten lines of Fe, Co, Ni, NiO, Co₃Sn₂S₂, CuBi₂O₄ and VN (to which r²SCAN gives moments), of which divalent Cu's lay 1.5 eV below the measured one, and the others from 0.7 below to 0.4 above, while in ionic oxides without moments most lines were about 1 eV too high."}, "notes": ["The spins were started in the crystal's antiferromagnetic order. The reference, aluminium, is calculated with no moments allowed, so any shift includes what the moments themselves do.", "A positive shift is a higher binding energy than the reference's. The initial-state part is from the level's depth in the ground state, and the screening part is positive where the hole is screened less well than in the reference. Satellites, vibrations and surfaces are left out.", "The level's depth is from the crystal's own cell, and the screening part from two runs of the supercell with the same settings, with the hole and without. There the hole's atom is a species of its own, and the others may have softer PAW files.", "The reference was calculated at its measured structure."], "caution": "The crystal's structure or ground state is in some doubt; see the notes after the results.", "structure": {"cell": {"a": 3.94, "c": 14.602}, "sites": [["Ba", "2a", 0, 0, 0], ["Ca", "2a", 0, 0, 0.2636], ["Al", "2a", 0, 0, 0.6531]], "relaxed_in": "r²SCAN", "starting_structure": "a calculated one from the Alexandria database"}, "values": {"binding_energy_from_the_fermi_level_eV": 71.81, "binding_energy_shift_eV": -0.89, "initial_state_part_eV": -0.56, "screening_part_eV": -0.33, "counted_from": "the Fermi level", "reference_counted_from": "the Fermi level"}, "ground_state": {"method": "r²SCAN", "program": "our DFT code", "energy_above_hull_meV_per_atom": 75, "magnetic_order": "antiferromagnetic"}, "notes_on_the_results": {"notes": ["The remaining notes are on the crystal's structure and ground state.", "Only some starts reach its moments, and DFT often gives such a metal moments that the real one lacks, so this one's may not be real."]}, "run_times": {"this_property": ["VASP, r²SCAN ground state with its core levels, 2 runs: 12 s (1 atom, 23×23×23 k-mesh) and 4.2 min (6 atoms, 400 k-points, spin-polarised) on 16 vCPUs.", "VASP, r²SCAN ΔSCF core-level binding energy from a ground state and a core-hole run, 2 runs: 77 s (27 atoms, 4×4×4 k-mesh) and 10 min (36 atoms, 3×3×3 k-mesh, spin-polarised) on 16 vCPUs (AMD EPYC).", "Together these used 4.3 vCPU-hours.", "Its runs, timed or not, include those on its reference."]}}